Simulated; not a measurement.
{"formula": "Ca2Pd3AuSn4", "space_group": "P-4m2", "property": "electric field gradients and quadrupole couplings", "method": {"name": "r²SCAN", "program": "our DFT code", "known_error": "These runs use's own PAW data, which differ from the ground state's."}, "notes": ["The gradients are for atoms at rest. Vzz is the tensor's principal value of largest size. A coupling is the size of eQVzz/h, for the isotope's tabulated quadrupole moment Q (Stone, IAEA, INDC(NDS)-0833, 2021). A site's number counts its element's sites in the structure's order.", "Spin–orbit coupling is left out, which can move the gradients at and beside Au and Sn. In our tests it moved some heavy elements' by next to nothing, and Bi's in Bi₂Se₃ by over half."], "caution": "Some of these results are doubtful; see the notes after them.", "values": {"sites": {"Ca": {"Vzz_1e21_V_per_m2": 0.63, "asymmetry": 0.31, "isotope": "43Ca", "quadrupole_coupling_size_MHz": 0.62, "highest_NQR_line_MHz": 0.132}, "Pd1": {"Vzz_1e21_V_per_m2": 1.53, "asymmetry": 0.0, "isotope": "105Pd", "quadrupole_coupling_size_MHz": 24.4, "highest_NQR_line_MHz": 7.31}, "Pd2": {"Vzz_1e21_V_per_m2": -1.3, "asymmetry": 0.07, "isotope": "105Pd", "quadrupole_coupling_size_MHz": 20.7, "highest_NQR_line_MHz": 6.19}, "Au": {"Vzz_1e21_V_per_m2": 3.28, "asymmetry": 0.0, "Vzz_axis": "along c", "isotope": "197Au", "quadrupole_coupling_size_MHz": 43.4, "highest_NQR_line_MHz": 21.7}, "Sn1": {"Vzz_1e21_V_per_m2": -10.9, "asymmetry": 0.0}, "Sn2": {"Vzz_1e21_V_per_m2": -11.4, "asymmetry": 0.0}, "Sn3": {"Vzz_1e21_V_per_m2": 1.78, "asymmetry": 0.06}}}, "structure": {"cell": {"a": 4.559, "c": 10.927}, "sites": [["Ca", "2g", 0, 0.5, 0.2436], ["Pd", "1a", 0, 0, 0], ["Pd", "2g", 0, 0.5, 0.6299], ["Au", "1b", 0.5, 0.5, 0], ["Sn", "1c", 0.5, 0.5, 0.5], ["Sn", "1d", 0, 0, 0.5], ["Sn", "2g", 0, 0.5, 0.8676]], "relaxed_in": "r²SCAN", "starting_structure": "a calculated one from the Alexandria database"}, "ground_state": {"method": "r²SCAN", "program": "our DFT code", "energy_above_hull_meV_per_atom": 50, "magnetic_order": "none"}, "notes_on_the_results": {"notes": ["By Löwdin's projections in our DFT code, Au's d orbitals hold 9.63 electrons, and dxy + dx²−y² − (dxz + dyz)/2 − dz² is 0.00, with z along the axis of Vzz. These counts move charge from anions to cations, so they compare only between sites with like neighbours, and to about 0.03 electron. A positive imbalance makes Vzz more positive, but uneven p orbitals, which aren't counted, often outweigh it.", "The gradient at Pd1 and Pd2 is what is left of large parts that cancel. In our repeats of gradients over 0.3 × 10²¹ V/m² that passed our other checks, our DFT code's and VASP's sizes differed by over a quarter at 3 of 36 sites of Pd.", "The gradient at Au is less sure than the known error says. Those of linear gold(I) were 11 to 38% too small, and those of square-planar gold(III) up to 1.9 mm/s off, most of all where the measured one is near zero.", "At Ca, Pd1, Pd2, Sn1, Sn2 and Sn3, a coarser mesh of k-points may change the gradient by up to a quarter, or by 0.04 × 10²¹ V/m² where it is small."]}, "run_times": {"this_property": ["Our DFT code, r²SCAN single point with electric field gradients (10 atoms, 1,690 k-points): 3.7 min on 4 vCPUs (Intel Xeon).", "Our DFT code, r²SCAN single point with electric field gradients on a coarser k-mesh as a check (10 atoms, 784 k-points): 48 s on 4 vCPUs (Intel Xeon).", "Our DFT code, r²SCAN single point (10 atoms, 384 k-points): 47 s on 4 vCPUs (AMD EPYC).", "Together these used 21 vCPU-minutes."]}}